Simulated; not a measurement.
{"formula": "LiBrF4", "space_group": "I-4", "property": "spin–orbit splittings at the band edges", "method": {"name": "r²SCAN with spin–orbit coupling", "program": "dft", "known_error": "In our tests on 11 semiconductors with no atom heavier than tellurium, r²SCAN's split-off energies were typically 5% under the measured ones (in Carrier and Wei, arXiv:cond-mat/0403409), while its gaps are usually too narrow, and its spin splittings have had only one test against measurement (Sakano et al., arXiv:1205.3005)."}, "notes": ["The bands, and so the gap, were made self-consistent with spin–orbit coupling, with no atom moved.", "Coordinates of k are in the reciprocal axes of the conventional cell.", "The remaining notes are on the crystal's structure and ground state.", "The gap of a halide in r²SCAN is typically 25 to 35% too narrow, by our tests."], "caution": "The crystal's structure or ground state is in some doubt; see the notes after the results.", "structure": {"cell": {"a": 6.43, "c": 4.38}, "sites": [["Li", "2a", 0, 0, 0], ["Br", "2c", 0, 0.5, 0.25], ["F", "8g", 0.0919, 0.2174, 0.2493]], "relaxed_in": "r²SCAN", "starting_structure": "a calculated one from the Alexandria database"}, "values": {"r²SCAN_gap_without_the_coupling_eV": 3.84, "r²SCAN_gap_with_the_coupling_eV": 3.82, "valence_top_at": "Γ", "conduction_bottom_at": "near k = (0.48, 0.5, 0.02)", "valence_spin_splitting_meV": 0, "valence_spin_splitting_coefficient_α_eV_Å": "under 0.05", "conduction_spin_splitting_meV": 4, "conduction_spin_splitting_coefficient_α_eV_Å": 0.06}, "ground_state": {"method": "r²SCAN", "program": "dft", "energy_above_hull_meV_per_atom": 29, "magnetic_order": "none"}, "notes_on_the_results": {"notes": ["Without the coupling, neither edge is a threefold level that lies clear of the other bands, so no split-off energy is given.", "Spins at the valence edge: the band's two branches lie within 1 meV of each other. Near Γ they have no splitting that is linear in k, or one with a coefficient under 0.05 eV Å.", "Spins at the conduction edge: the band's two branches lie 3.7 meV apart. The edge lies 0.036 Å⁻¹ from the zone-boundary point k = (0.5, 0.5, 0), where time reversal makes them meet, and under 1 meV lower than the band there. Near that point they part by 2αk, with a linear coefficient α of 0.06 eV Å along [0 0 1] and next to nothing across it. The spins keep mostly to one axis, along [0 0 1]. Their component along it makes up 97% of their squared length, with each direction of k weighted by its splitting squared. Rashba's pattern makes up 0% of the spins' squared length, with the same weights.", "The remaining notes are on the crystal's structure and ground state.", "The crystal lies 29 meV per atom above another structure of this formula, one built by analogy with a form of LiAgF₄, in space group C2/c."]}, "run_times": {"this_property": ["r²SCAN+SOC single point with band energies (6 atoms, 96 k-points, with a search for the band edges over many further k-points): 12 s on 16 vCPUs (Intel Xeon)."]}}